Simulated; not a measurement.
{"formula": "BiSnSe3", "space_group": "P2_1/m", "property": "Mössbauer parameters", "of": {"nucleus": "119Sn"}, "method": {"name": "r²SCAN+rVV10", "program": "dft", "known_error": "In our tests its isomer shifts missed 27 measured ones by 0.12 mm/s on average, and its splittings were typically a quarter off, and too large for tin(II)."}, "notes": ["The parameters are for atoms at rest. Velocities are for the γ ray of 23.87 keV. The splitting has the sign of eQVzz, for the excited level's tabulated quadrupole moment Q of −132 mb (Stone, IAEA, INDC(NDS)-0833, 2021).", "The isomer shift is against CaSnO₃ or SnO₂, from the density at the nucleus by a straight line that is fitted to the measured shifts of 27 sites. How well it ranks similar crystals hasn't been tested.", "Spin–orbit coupling is left out, which can move the gradients at and beside Bi and Sn. In our tests it moved some heavy elements' by next to nothing, and Bi's in Bi₂Se₃ by over half.", "Where the asymmetry is near 1, the signs and Vzz's axis say little."], "structure": {"cell": {"a": 6.82, "b": 4.047, "c": 10.481, "beta": 98.55}, "sites": [["Bi", "2e", 0.1452, 0.25, 0.1459], ["Sn", "2e", 0.2709, 0.25, 0.5159], ["Se", "2e", 0.5428, 0.25, 0.3316], ["Se", "2e", 0.745, 0.25, 0.0191], ["Se", "2e", 0.9463, 0.25, 0.6504]], "relaxed_in": "r²SCAN+rVV10", "starting_structure": "a calculated one from the Alexandria database"}, "values": {"sites": {"Sn": {"isomer_shift_mm_per_s": 2.73, "quadrupole_splitting_mm_per_s": 0.1, "Vzz_1e21_V_per_m2": 1.09, "asymmetry": 0.98}}}, "ground_state": {"method": "r²SCAN+rVV10", "program": "dft", "energy_above_hull_meV_per_atom": 68, "magnetic_order": "none"}, "notes_on_the_results": {"notes": ["At Sn the asymmetry is so near 1 that the quadrupole splitting and Vzz have no sign.", "By Löwdin's projections, Sn's valence shell holds 1.61 s and 1.90 p electrons, of which the p orbital along the axis of Vzz holds 0.64 electrons, and the two across it 0.63 each on average. These counts move charge from anions to cations, so they compare only between sites with like neighbours, and to about 0.03 electron. In our tests an imbalance of under 0.2 electron followed the gradient poorly. In a few test crystals an s electron was worth about +3.6 mm/s of shift, and a p electron −0.4."]}, "run_times": {"this_property": ["r²SCAN+rVV10 single point with electric field gradients, 2 runs (10 atoms): 20 s (640 k-points) and 53 s (1,320 k-points) on 16 vCPUs (AMD EPYC).", "r²SCAN+rVV10 single point (10 atoms, 288 k-points): 23 s on 16 vCPUs (AMD EPYC).", "Together these used 26 vCPU-minutes."]}}